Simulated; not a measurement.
{"formula": "NbFe2", "space_group": "Fd-3m", "property": "optical response and colour of a metal", "method": {"name": "r²SCAN", "program": "dft", "known_error": "In our tests on 21 metals, its reflectance near 633 nm missed the measured one by 4 percentage points in the median, but by 19 to 28 in copper, TiN and AuAl₂, and in an earlier test by 38 in VN."}, "notes": ["The spectrum is that of independent particles, without local fields or spin–orbit coupling. The free electrons' damping isn't calculated, but taken as 0.1 eV. The transitions between bands are smeared by 0.1 eV, and their lifetimes, which would smooth peaks and dips, are left out.", "A reflectance is a flat surface's at normal incidence, and the colour is that of its mirror reflection in daylight. They and ε are means over polarisations. The film is free-standing and has that mean ε, and the sunlight is AM1.5G. The sphere is far smaller than the wavelength, and a value for a range is a mean over photon energy.", "These are the figures of the magnetic order that is given, and can change much with that order. The plasma energy and colour can be far off if the moments are false.", "The lowest plasmon is taken as the first energy at which ε₁ rises through zero with an ε₂ under 2, or under 5 if that zero is sharp. The strongest peak of energy loss can lie far higher. Over 8 eV ε₁ often grazes zero, so the plasmon can be many eV wide, and another zero could have counted. Its energy hasn't been tested against measurement.", "The remaining notes are on the crystal's structure and ground state.", "r²SCAN puts the magnetic metals Cr, Fe and Co too low in energy beside many of their compounds, so one that has been made can seem unstable, most of all where that element is among its competing phases.", "r²SCAN can give a metal moments that are too large, or that the real one lacks, and can choose the wrong order."], "caution": "The crystal's structure or ground state is in some doubt; see the notes after the results.", "values": {"unscreened_plasma_energy_of_free_electrons_eV": 4.18, "lowest_plasmon_eV": 9.74, "interband_onset_eV": null, "reflectance_percent": {"450 nm": 57, "550 nm": 58, "633 nm": 61, "650 nm": 61}, "permittivity_at_633_nm": {"ε1": -0.47, "ε2": 32}, "interband_ε2": {"0.5 eV": 61, "0.75 eV": 49, "1 eV": 42, "1.25 eV": 40, "1.5 eV": 28, "2 eV": 30, "3 eV": 18, "5 eV": 11}, "plasmonic_quality_−ε1/ε2_at_633_nm": 0.01, "colour_CIELAB": {"L*": 81, "a*": 1, "b*": 1, "C*": 2}, "sunlight_absorbed_by_an_opaque_piece_percent": 39, "daylight_through_a_10_nm_film_percent": 16, "absorption_of_a_small_sphere_in_water_um2_per_um3": {"400 to 700 nm": 11, "700 to 1350 nm": 4.0}, "mean_interband_ε2_from_800_to_2500_nm": 43}, "structure": {"origin_choice": 2, "cell": {"a": 6.895}, "sites": [["Nb", "8a", 0.125, 0.125, 0.125], ["Fe", "16d", 0.5, 0.5, 0.5]], "relaxed_in": "r²SCAN", "starting_structure": "a calculated one from the Materials Project"}, "ground_state": {"method": "r²SCAN", "program": "dft", "energy_above_hull_meV_per_atom": 8, "magnetic_order": "ferromagnetic"}, "notes_on_the_results": {"notes": ["The mean ε₁ first rises through zero at 0.89 eV, but with an ε₂ of 42 that is too damped to count as a plasmon. The lowest zero that is sharp, or has little loss, is the plasmon at 9.74 eV.", "Up to 8 eV, the mean ε₂ of the transitions between bands has a local peak of 21 at 3.8 eV. It is already over 1 at 0.3 eV, the lowest energy that is looked at, so no onset is given. A clear window, in which it stays under 1 just above the plasmon, is looked for only where the plasmon lies under 5 eV.", "The absorption of a small sphere of it in water has no strong, clear peak between 0.5 and 5 eV, but rises to 42 μm² per μm³ by 5 eV. The sphere's plasmon needs ε₁ near −3.5 and a small ε₂.", "The remaining notes are on the crystal's structure and ground state.", "Another structure of this formula, one from the Materials Project in space group P6_3/mmc, lies 5 meV per atom below the crystal."]}, "run_times": {"this_property": ["r²SCAN single point with independent-particle optics (6 atoms, 10×10×10 k-mesh, 108 bands, k·p interpolation between the k-points, spin-polarised): 59 s on 4 vCPUs (AMD EPYC)."]}}